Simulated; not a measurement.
{"material": "amorphous Si₀.₉Nd₀.₁O₁.₉₅ on GaN", "family": "amorphous insulators on GaN and silicon carbide", "design": {"channel": "GaN", "host": "Si", "guest": "Nd", "share": 0.1, "nitrogen": 0}, "what": "one periodic stack of amorphous Si₀.₉Nd₀.₁O₁.₉₅ and GaN(0001), with two interfaces", "formula": "Ga120Nd4H18N120O87Si36", "method": "Quenched from the melt with the learned potential PET-MAD, and partly relaxed in r²SCAN (our DFT code) with the channel's inner planes held. The barriers use this stack's line-up, HSE06 edges for the channel, and dielectric-dependent PBE0 edges for the vibrating glass. The channel is two mirrored halves, whose backs are capped with hydrogen and face each other across a gap.", "check_against_measurements": {"summary": "Barriers for holes were compared with 18 photoemission values from three groups, mostly of simple oxides on GaN. A change of insulator within one group's values was 0.63 eV off, against 1.03 eV for predicting no change, but among the metal oxides alone it was hardly better than predicting no change. Barriers for electrons failed the same check (1.6 eV off, no better than no change), and oxynitrides, the interface's own dipole and the other properties are unchecked.", "properties": {"barrier for holes": {"bar": "missed, with an error in a change of 0.63 eV, where 0.5 was allowed and predicting no change gives 1.03", "least_change_taken_as_resolved": "0.65 eV"}}, "failed": {"barrier for electrons": "an error in a change of 1.63 eV, against a bar of 0.50 and 1.60 for predicting no change"}}, "known_limit": "Against 12 measured cases on GaN and SiC, ten of this method's conduction edges were within about 0.8 eV, as often high as low. MgO's was about 3 eV too low, and that of an oxide of Al and Ti 1.5 eV too high. So a change in the barrier for electrons between insulators was no better than predicting none. Where our DFT code holds a lanthanide's 4f shell in the core, it uses pslibrary's PAW files with an added f projector. That projector was set by agreement with VASP, so a repeat in VASP isn't wholly independent.", "caveats": ["The learned potential treated Nd as La. DFT has Nd with its 4f shell in the core, so the edges leave out any 4f levels.", "By our own rule, a cell is partly crystallised if its cations' strongest Bragg peak is over half a perfect crystal's. Glassy ones have 0.15 to 0.4 of it, and some lie between.", "The hybrid's gaps of these glasses can miss those of real films by about 2 eV either way. Silica's is 9.9 eV against a measured 8.9 (Afanas'ev and Stesmans, 2000), and MgO's barriers on GaN are 2.3 eV for holes and 0.1 for electrons, against a measured 1.2 and 2.8 (Supardan and colleagues, 2019)."], "against_photoemission": "This very pair wasn't compared. In the check's SiO₂ on GaN, the barrier for holes is within 0.1 eV of the median of 2 series of measurements (whose values span 1.2 eV). This design may miss by another amount.", "quench_ps": 13.8, "partly_crystallised": false, "strongest_bragg_peak_of_the_cations": 0.156, "barriers_ev": {"electrons": 3.381, "holes": 2.169}, "r2scan_gap_at_one_k_point_ev": 2.333, "largest_force_left_ev_angstrom": 0.115, "structure_from_learned_potential": {"lattice_angstrom": [[9.567, 5.524, 0.0], [-9.567, 5.524, 0.0], [0.0, 0.0, 47.825]], "sites_fractional": [["Ga", 0.9998, 0.5129, 0.5869], ["Ga", 0.1783, 0.8361, 0.587], ["Ga", 0.9946, 0.9985, 0.5847], ["Ga", 0.1632, 0.3365, 0.5798], ["Ga", 0.3367, 0.6723, 0.5877], ["Ga", 0.323, 0.16, 0.588], ["Ga", 0.4935, 0.4979, 0.5885], ["Ga", 0.6674, 0.8447, 0.5886], ["Ga", 0.4986, 0.0039, 0.5858], ["Ga", 0.6633, 0.3335, 0.5873], ["Ga", 0.8273, 0.6677, 0.5868], ["Ga", 0.8422, 0.1709, 0.5844], ["N", 0.1708, 0.6672, 0.5724], ["N", 0.3363, 0.0047, 0.572], ["N", 0.1629, 0.1688, 0.5728], ["N", 0.332, 0.5016, 0.5727], ["N", 0.5003, 0.8397, 0.5735], ["N", 0.4937, 0.3273, 0.5742], ["N", 0.6611, 0.6712, 0.5752], ["N", 0.8326, 0.0003, 0.571], ["N", 0.6696, 0.1686, 0.5745], ["N", 0.8269, 0.4996, 0.5733], ["N", 0.0037, 0.8306, 0.5742], ["N", 0.0012, 0.3462, 0.5723], ["Ga", 0.1677, 0.6666, 0.5324], ["Ga", 0.3336, 0.0004, 0.532], ["Ga", 0.1668, 0.1657, 0.5316], ["Ga", 0.3352, 0.5021, 0.5319], ["Ga", 0.5004, 0.8343, 0.5328], ["Ga", 0.4989, 0.3321, 0.5332], ["Ga", 0.6657, 0.6678, 0.5335], ["Ga", 0.8325, 0.9989, 0.5315], ["Ga", 0.6665, 0.1668, 0.5327], ["Ga", 0.8323, 0.4997, 0.5326], ["Ga", 0.0009, 0.8319, 0.5329], ["Ga", 0.9991, 0.3355, 0.5313], ["N", 0.0, 0.5, 0.519], ["N", 0.1667, 0.8333, 0.519], ["N", 0.0, 0.0, 0.519], ["N", 0.1667, 0.3333, 0.519], ["N", 0.3333, 0.6667, 0.519], ["N", 0.3333, 0.1667, 0.519], ["N", 0.5, 0.5, 0.519], ["N", 0.6667, 0.8333, 0.519], ["N", 0.5, 0.0, 0.519], ["N", 0.6667, 0.3333, 0.519], ["N", 0.8333, 0.6667, 0.519], ["N", 0.8333, 0.1667, 0.519], ["Ga", 0.0, 0.5, 0.4781], ["Ga", 0.1667, 0.8333, 0.4781], ["Ga", 0.0, 0.0, 0.4781], ["Ga", 0.1667, 0.3333, 0.4781], ["Ga", 0.3333, 0.6667, 0.4781], ["Ga", 0.3333, 0.1667, 0.4781], ["Ga", 0.5, 0.5, 0.4781], ["Ga", 0.6667, 0.8333, 0.4781], ["Ga", 0.5, 0.0, 0.4781], ["Ga", 0.6667, 0.3333, 0.4781], ["Ga", 0.8333, 0.6667, 0.4781], ["Ga", 0.8333, 0.1667, 0.4781], ["N", 0.1667, 0.6667, 0.4647], ["N", 0.3333, 1.0, 0.4647], ["N", 0.1667, 0.1667, 0.4647], ["N", 0.3333, 0.5, 0.4647], ["N", 0.5, 0.8333, 0.4647], ["N", 0.5, 0.3333, 0.4647], ["N", 0.6667, 0.6667, 0.4647], ["N", 0.8333, 1.0, 0.4647], ["N", 0.6667, 0.1667, 0.4647], ["N", 0.8333, 0.5, 0.4647], ["N", 0.0, 0.8333, 0.4647], ["N", 1.0, 0.3333, 0.4647], ["Ga", 0.1667, 0.6667, 0.4238], ["Ga", 0.3333, 1.0, 0.4238], ["Ga", 0.1667, 0.1667, 0.4238], ["Ga", 0.3333, 0.5, 0.4238], ["Ga", 0.5, 0.8333, 0.4238], ["Ga", 0.5, 0.3333, 0.4238], ["Ga", 0.6667, 0.6667, 0.4238], ["Ga", 0.8333, 1.0, 0.4238], ["Ga", 0.6667, 0.1667, 0.4238], ["Ga", 0.8333, 0.5, 0.4238], ["Ga", 0.0, 0.8333, 0.4238], ["Ga", 1.0, 0.3333, 0.4238], ["N", 0.0, 0.5, 0.4104], ["N", 0.1667, 0.8333, 0.4104], ["N", 0.0, 0.0, 0.4104], ["N", 0.1667, 0.3333, 0.4104], ["N", 0.3333, 0.6667, 0.4104], ["N", 0.3333, 0.1667, 0.4104], ["N", 0.5, 0.5, 0.4104], ["N", 0.6667, 0.8333, 0.4104], ["N", 0.5, 0.0, 0.4104], ["N", 0.6667, 0.3333, 0.4104], ["N", 0.8333, 0.6667, 0.4104], ["N", 0.8333, 0.1667, 0.4104], ["Ga", 0.0, 0.5, 0.3694], ["Ga", 0.1667, 0.8333, 0.3694], ["Ga", 0.0, 0.0, 0.3694], ["Ga", 0.1667, 0.3333, 0.3694], ["Ga", 0.3333, 0.6667, 0.3694], ["Ga", 0.3333, 0.1667, 0.3694], ["Ga", 0.5, 0.5, 0.3694], ["Ga", 0.6667, 0.8333, 0.3694], ["Ga", 0.5, 0.0, 0.3694], ["Ga", 0.6667, 0.3333, 0.3694], ["Ga", 0.8333, 0.6667, 0.3694], ["Ga", 0.8333, 0.1667, 0.3694], ["N", 0.1667, 0.6667, 0.3561], ["N", 0.3333, 1.0, 0.3561], ["N", 0.1667, 0.1667, 0.3561], ["N", 0.3333, 0.5, 0.3561], ["N", 0.5, 0.8333, 0.3561], ["N", 0.5, 0.3333, 0.3561], ["N", 0.6667, 0.6667, 0.3561], ["N", 0.8333, 1.0, 0.3561], ["N", 0.6667, 0.1667, 0.3561], ["N", 0.8333, 0.5, 0.3561], ["N", 0.0, 0.8333, 0.3561], ["N", 1.0, 0.3333, 0.3561], ["H", 0.3333, 1.0, 0.3347], ["H", 0.1667, 0.1667, 0.3347], ["H", 0.3333, 0.5, 0.3347], ["H", 0.5, 0.8333, 0.3347], ["H", 0.6667, 0.6667, 0.3347], ["H", 0.6667, 0.1667, 0.3347], ["H", 0.8333, 0.5, 0.3347], ["H", 0.0, 0.8333, 0.3347], ["H", 1.0, 0.3333, 0.3347], ["Ga", 0.0, 0.4983, 0.0009], ["Ga", 0.1694, 0.834, 0.9989], ["Ga", 0.004, 0.0037, 0.9982], ["Ga", 0.1694, 0.3349, 0.0015], ["Ga", 0.3309, 0.6595, 0.9974], ["Ga", 0.3413, 0.1685, 0.0024], ["Ga", 0.4946, 0.4912, 0.0], ["Ga", 0.6655, 0.835, 0.9996], ["Ga", 0.5016, 0.9959, 0.001], ["Ga", 0.6721, 0.3361, 0.0004], ["Ga", 0.8346, 0.6634, 0.9994], ["Ga", 0.8395, 0.1676, 0.0064], ["N", 0.1692, 0.6673, 0.0122], ["N", 0.3377, 0.9996, 0.0139], ["N", 0.1725, 0.1665, 0.0133], ["N", 0.3339, 0.5004, 0.0142], ["N", 0.4954, 0.8279, 0.013], ["N", 0.5062, 0.3324, 0.0148], ["N", 0.6643, 0.6652, 0.0111], ["N", 0.8356, 0.9981, 0.0139], ["N", 0.6681, 0.1636, 0.0127], ["N", 0.835, 0.5004, 0.0154], ["N", 0.0018, 0.8354, 0.0117], ["N", 0.001, 0.3344, 0.0158], ["Ga", 0.1677, 0.667, 0.0534], ["Ga", 0.3334, 0.9995, 0.0546], ["Ga", 0.167, 0.1664, 0.0542], ["Ga", 0.3337, 0.5009, 0.0543], ["Ga", 0.4985, 0.8315, 0.0539], ["Ga", 0.5011, 0.3337, 0.0549], ["Ga", 0.6664, 0.666, 0.0532], ["Ga", 0.8339, 0.9983, 0.0549], ["Ga", 0.6657, 0.1667, 0.0547], ["Ga", 0.8338, 0.5004, 0.0548], ["Ga", 0.0003, 0.8335, 0.0533], ["Ga", 0.0012, 0.3351, 0.0558], ["N", 0.0, 0.5, 0.0677], ["N", 0.1667, 0.8333, 0.0677], ["N", 0.0, 0.0, 0.0677], ["N", 0.1667, 0.3333, 0.0677], ["N", 0.3333, 0.6667, 0.0677], ["N", 0.3333, 0.1667, 0.0677], ["N", 0.5, 0.5, 0.0677], ["N", 0.6667, 0.8333, 0.0677], ["N", 0.5, 0.0, 0.0677], ["N", 0.6667, 0.3333, 0.0677], ["N", 0.8333, 0.6667, 0.0677], ["N", 0.8333, 0.1667, 0.0677], ["Ga", 0.0, 0.5, 0.1086], ["Ga", 0.1667, 0.8333, 0.1086], ["Ga", 0.0, 0.0, 0.1086], ["Ga", 0.1667, 0.3333, 0.1086], ["Ga", 0.3333, 0.6667, 0.1086], ["Ga", 0.3333, 0.1667, 0.1086], ["Ga", 0.5, 0.5, 0.1086], ["Ga", 0.6667, 0.8333, 0.1086], ["Ga", 0.5, 0.0, 0.1086], ["Ga", 0.6667, 0.3333, 0.1086], ["Ga", 0.8333, 0.6667, 0.1086], ["Ga", 0.8333, 0.1667, 0.1086], ["N", 0.1667, 0.6667, 0.122], ["N", 0.3333, 1.0, 0.122], ["N", 0.1667, 0.1667, 0.122], ["N", 0.3333, 0.5, 0.122], ["N", 0.5, 0.8333, 0.122], ["N", 0.5, 0.3333, 0.122], ["N", 0.6667, 0.6667, 0.122], ["N", 0.8333, 1.0, 0.122], ["N", 0.6667, 0.1667, 0.122], ["N", 0.8333, 0.5, 0.122], ["N", 0.0, 0.8333, 0.122], ["N", 1.0, 0.3333, 0.122], ["Ga", 0.1667, 0.6667, 0.1629], ["Ga", 0.3333, 1.0, 0.1629], ["Ga", 0.1667, 0.1667, 0.1629], ["Ga", 0.3333, 0.5, 0.1629], ["Ga", 0.5, 0.8333, 0.1629], ["Ga", 0.5, 0.3333, 0.1629], ["Ga", 0.6667, 0.6667, 0.1629], ["Ga", 0.8333, 1.0, 0.1629], ["Ga", 0.6667, 0.1667, 0.1629], ["Ga", 0.8333, 0.5, 0.1629], ["Ga", 0.0, 0.8333, 0.1629], ["Ga", 1.0, 0.3333, 0.1629], ["N", 0.0, 0.5, 0.1763], ["N", 0.1667, 0.8333, 0.1763], ["N", 0.0, 0.0, 0.1763], ["N", 0.1667, 0.3333, 0.1763], ["N", 0.3333, 0.6667, 0.1763], ["N", 0.3333, 0.1667, 0.1763], ["N", 0.5, 0.5, 0.1763], ["N", 0.6667, 0.8333, 0.1763], ["N", 0.5, 0.0, 0.1763], ["N", 0.6667, 0.3333, 0.1763], ["N", 0.8333, 0.6667, 0.1763], ["N", 0.8333, 0.1667, 0.1763], ["Ga", 0.0, 0.5, 0.2172], ["Ga", 0.1667, 0.8333, 0.2172], ["Ga", 0.0, 0.0, 0.2172], ["Ga", 0.1667, 0.3333, 0.2172], ["Ga", 0.3333, 0.6667, 0.2172], ["Ga", 0.3333, 0.1667, 0.2172], ["Ga", 0.5, 0.5, 0.2172], ["Ga", 0.6667, 0.8333, 0.2172], ["Ga", 0.5, 0.0, 0.2172], ["Ga", 0.6667, 0.3333, 0.2172], ["Ga", 0.8333, 0.6667, 0.2172], ["Ga", 0.8333, 0.1667, 0.2172], ["N", 0.1667, 0.6667, 0.2306], ["N", 0.3333, 1.0, 0.2306], ["N", 0.1667, 0.1667, 0.2306], ["N", 0.3333, 0.5, 0.2306], ["N", 0.5, 0.8333, 0.2306], ["N", 0.5, 0.3333, 0.2306], ["N", 0.6667, 0.6667, 0.2306], ["N", 0.8333, 1.0, 0.2306], ["N", 0.6667, 0.1667, 0.2306], ["N", 0.8333, 0.5, 0.2306], ["N", 0.0, 0.8333, 0.2306], ["N", 1.0, 0.3333, 0.2306], ["H", 0.3333, 1.0, 0.2519], ["H", 0.1667, 0.1667, 0.2519], ["H", 0.3333, 0.5, 0.2519], ["H", 0.5, 0.8333, 0.2519], ["H", 0.6667, 0.6667, 0.2519], ["H", 0.6667, 0.1667, 0.2519], ["H", 0.8333, 0.5, 0.2519], ["H", 0.0, 0.8333, 0.2519], ["H", 1.0, 0.3333, 0.2519], ["Si", 0.3798, 0.2915, 0.9432], ["Si", 0.9613, 0.9058, 0.8869], ["O", 0.7527, 0.8139, 0.7053], ["O", 0.3045, 0.9697, 0.6712], ["O", 0.3938, 0.7583, 0.8631], ["O", 0.4528, 0.3978, 0.8142], ["O", 0.5058, 0.4687, 0.8669], ["O", 0.0918, 0.7434, 0.7595], ["O", 0.4927, 0.9949, 0.9583], ["O", 0.48, 0.3457, 0.9162], ["Si", 0.9521, 0.3305, 0.7802], ["Si", 0.5908, 0.9342, 0.9404], ["O", 0.7039, 0.0557, 0.921], ["Si", 0.3493, 0.0035, 0.9477], ["O", 0.2637, 0.5387, 0.665], ["O", 0.3495, 0.8995, 0.7213], ["Si", 0.8292, 0.6189, 0.9028], ["O", 0.6629, 0.8908, 0.964], ["O", 0.808, 0.6405, 0.6255], ["O", 1.0, 0.0402, 0.9613], ["O", 0.0733, 0.286, 0.6834], ["Nd", 0.3244, 0.4705, 0.7902], ["O", 0.2021, 0.8201, 0.8826], ["O", 0.9216, 0.8377, 0.746], ["O", 0.0141, 0.4663, 0.7568], ["O", 0.6594, 0.3158, 0.627], ["O", 0.0722, 0.5223, 0.6982], ["Si", 0.6158, 0.1811, 0.6465], ["O", 0.3004, 0.1025, 0.7195], ["O", 0.6782, 0.6034, 0.907], ["O", 0.2218, 0.2178, 0.9322], ["Si", 0.4059, 0.6717, 0.6535], ["O", 0.4081, 0.3654, 0.6879], ["O", 0.5412, 0.5772, 0.7218], ["O", 0.1227, 0.5981, 0.854], ["O", 0.5705, 0.215, 0.677], ["O", 0.8477, 0.4996, 0.9183], ["Si", 0.3628, 0.6448, 0.9269], ["O", 0.0554, 0.8219, 0.6463], ["O", 0.3482, 0.027, 0.9151], ["O", 0.4176, 0.6819, 0.812], ["Si", 0.1017, 0.987, 0.6398], ["O", 0.7109, 0.6045, 0.8289], ["O", 0.8079, 0.2011, 0.7654], ["O", 0.2815, 0.8287, 0.8236], ["O", 0.9114, 0.1858, 0.6196], ["Si", 0.2433, 0.7005, 0.8779], ["O", 0.8027, 0.3594, 0.703], ["O", 0.4878, 0.0458, 0.6296], ["Si", 0.1306, 0.6869, 0.8253], ["O", 0.8722, 0.0355, 0.6675], ["O", 0.8894, 0.3547, 0.8087], ["O", 0.2433, 0.0628, 0.6212], ["Si", 0.8045, 0.0603, 0.6398], ["O", 0.111, 0.3183, 0.9663], ["O", 0.2157, 0.8772, 0.9617], ["O", 0.378, 0.339, 0.7451], ["O", 0.472, 0.4426, 0.6243], ["Si", 0.5729, 0.4497, 0.8376], ["Si", 0.9232, 0.5167, 0.6987], ["Nd", 0.4649, 0.1157, 0.8182], ["O", 0.5375, 0.6757, 0.6717], ["O", 0.9901, 0.6981, 0.8238], ["Nd", 0.5979, 0.4717, 0.6589], ["O", 0.8645, 0.9697, 0.8953], ["O", 0.3585, 0.0764, 0.8598], ["O", 0.4203, 0.4079, 0.9665], ["Si", 0.8615, 0.9221, 0.7285], ["O", 0.939, 0.7809, 0.9081], ["O", 0.8881, 0.5732, 0.6701], ["Si", 0.1664, 0.45, 0.6908], ["O", 0.124, 0.0767, 0.6684], ["O", 0.0106, 0.5757, 0.6231], ["O", 0.9732, 0.4846, 0.9637], ["O", 0.9793, 0.2027, 0.9216], ["O", 0.5485, 0.9666, 0.8259], ["O", 0.411, 0.8164, 0.662], ["Si", 0.1316, 0.6237, 0.7657], ["Si", 0.5851, 0.7194, 0.7045], ["O", 0.2963, 0.6909, 0.7552], ["O", 0.381, 0.1577, 0.9617], ["Si", 0.8458, 0.1038, 0.9024], ["Si", 0.7006, 0.0606, 0.7491], ["Si", 0.9486, 0.6567, 0.6404], ["O", 0.5052, 0.7898, 0.7188], ["O", 0.7234, 0.1338, 0.655], ["Si", 0.2628, 0.9888, 0.8849], ["O", 0.9894, 0.0602, 0.7149], ["O", 0.1372, 0.5996, 0.799], ["Si", 0.265, 0.9593, 0.7042], ["O", 0.42, 0.5465, 0.9139], ["O", 0.4799, 0.8088, 0.9213], ["Si", 0.0037, 0.7619, 0.7345], ["O", 0.1276, 0.0116, 0.8871], ["O", 0.2661, 0.4638, 0.7174], ["O", 0.1005, 0.8489, 0.7083], ["O", 0.8395, 0.1859, 0.8757], ["Si", 0.4273, 0.8095, 0.8299], ["O", 0.4173, 0.6604, 0.6206], ["O", 0.8522, 0.5867, 0.8698], ["O", 0.773, 0.9648, 0.7486], ["Si", 0.406, 0.2037, 0.744], ["Si", 0.3548, 0.9072, 0.6458], ["Si", 0.8377, 0.4883, 0.9526], ["Si", 0.8631, 0.6871, 0.8431], ["Si", 0.0746, 0.191, 0.9456], ["O", 0.3898, 0.1392, 0.774], ["Si", 0.0194, 0.1202, 0.6832], ["O", 0.9016, 0.6065, 0.7229], ["O", 0.6887, 0.9216, 0.6239], ["O", 0.232, 0.6173, 0.9063], ["Si", 0.421, 0.8338, 0.7401], ["O", 0.0892, 0.3167, 0.7855], ["O", 0.2676, 0.8206, 0.6192], ["Nd", 0.8521, 0.3641, 0.8533], ["O", 0.3314, 0.6315, 0.9598], ["O", 0.5393, 0.9542, 0.7607], ["O", 0.9069, 0.838, 0.8557], ["O", 0.67, 0.1026, 0.718], ["Si", 0.6489, 0.2304, 0.7077], ["O", 0.6941, 0.3503, 0.9627], ["O", 0.9735, 0.9779, 0.6222], ["O", 0.564, 0.2638, 0.7308], ["Si", 0.3945, 0.4285, 0.7163], ["O", 0.63, 0.3395, 0.8407], ["O", 0.8364, 0.6296, 0.9624], ["Si", 0.5173, 0.4912, 0.9002]]}, "structure_after_r2scan": {"lattice_angstrom": [[9.567, 5.524, 0.0], [-9.567, 5.524, 0.0], [0.0, 0.0, 47.825]], "sites_fractional": [["Ga", 0.9996, 0.5111, 0.5868], ["Ga", 0.1789, 0.835, 0.5875], ["Ga", 0.9941, 0.9958, 0.5852], ["Ga", 0.1633, 0.3348, 0.5807], ["Ga", 0.3373, 0.6708, 0.5879], ["Ga", 0.3225, 0.1579, 0.5884], ["Ga", 0.4924, 0.4954, 0.5888], ["Ga", 0.6669, 0.8424, 0.5887], ["Ga", 0.499, 0.0018, 0.586], ["Ga", 0.6625, 0.3314, 0.5875], ["Ga", 0.8263, 0.665, 0.5872], ["Ga", 0.8427, 0.1689, 0.5846], ["N", 0.1708, 0.6662, 0.5726], ["N", 0.3369, 0.0031, 0.5723], ["N", 0.1625, 0.1667, 0.5732], ["N", 0.3316, 0.4998, 0.5728], ["N", 0.5004, 0.8381, 0.5735], ["N", 0.4937, 0.3249, 0.5742], ["N", 0.6608, 0.6691, 0.5753], ["N", 0.8328, 0.9985, 0.571], ["N", 0.67, 0.1672, 0.5747], ["N", 0.8262, 0.4976, 0.5734], ["N", 0.0034, 0.828, 0.5745], ["N", 0.0012, 0.3445, 0.5725], ["Ga", 0.1678, 0.6667, 0.5325], ["Ga", 0.3338, 0.0003, 0.5322], ["Ga", 0.1668, 0.1656, 0.5319], ["Ga", 0.3348, 0.5016, 0.5321], ["Ga", 0.5004, 0.8341, 0.5328], ["Ga", 0.4989, 0.3318, 0.5334], ["Ga", 0.6657, 0.6675, 0.5336], ["Ga", 0.8326, 0.9987, 0.5316], ["Ga", 0.6665, 0.1667, 0.5329], ["Ga", 0.832, 0.4995, 0.5327], ["Ga", 0.0008, 0.8315, 0.5331], ["Ga", 0.9995, 0.3356, 0.5316], ["N", 0.0, 0.5, 0.519], ["N", 0.1667, 0.8333, 0.519], ["N", 0.0, 0.0, 0.519], ["N", 0.1667, 0.3333, 0.519], ["N", 0.3333, 0.6667, 0.519], ["N", 0.3333, 0.1667, 0.519], ["N", 0.5, 0.5, 0.519], ["N", 0.6667, 0.8333, 0.519], ["N", 0.5, 0.0, 0.519], ["N", 0.6667, 0.3333, 0.519], ["N", 0.8333, 0.6667, 0.519], ["N", 0.8333, 0.1667, 0.519], ["Ga", 0.0, 0.5, 0.4781], ["Ga", 0.1667, 0.8333, 0.4781], ["Ga", 0.0, 0.0, 0.4781], ["Ga", 0.1667, 0.3333, 0.4781], ["Ga", 0.3333, 0.6667, 0.4781], ["Ga", 0.3333, 0.1667, 0.4781], ["Ga", 0.5, 0.5, 0.4781], ["Ga", 0.6667, 0.8333, 0.4781], ["Ga", 0.5, 0.0, 0.4781], ["Ga", 0.6667, 0.3333, 0.4781], ["Ga", 0.8333, 0.6667, 0.4781], ["Ga", 0.8333, 0.1667, 0.4781], ["N", 0.1667, 0.6667, 0.4647], ["N", 0.3333, 1.0, 0.4647], ["N", 0.1667, 0.1667, 0.4647], ["N", 0.3333, 0.5, 0.4647], ["N", 0.5, 0.8333, 0.4647], ["N", 0.5, 0.3333, 0.4647], ["N", 0.6667, 0.6667, 0.4647], ["N", 0.8333, 1.0, 0.4647], ["N", 0.6667, 0.1667, 0.4647], ["N", 0.8333, 0.5, 0.4647], ["N", 0.0, 0.8333, 0.4647], ["N", 1.0, 0.3333, 0.4647], ["Ga", 0.1667, 0.6667, 0.4238], ["Ga", 0.3333, 1.0, 0.4238], ["Ga", 0.1667, 0.1667, 0.4238], ["Ga", 0.3333, 0.5, 0.4238], ["Ga", 0.5, 0.8333, 0.4238], ["Ga", 0.5, 0.3333, 0.4238], ["Ga", 0.6667, 0.6667, 0.4238], ["Ga", 0.8333, 1.0, 0.4238], ["Ga", 0.6667, 0.1667, 0.4238], ["Ga", 0.8333, 0.5, 0.4238], ["Ga", 0.0, 0.8333, 0.4238], ["Ga", 1.0, 0.3333, 0.4238], ["N", 0.0, 0.5, 0.4104], ["N", 0.1667, 0.8333, 0.4104], ["N", 0.0, 0.0, 0.4104], ["N", 0.1667, 0.3333, 0.4104], ["N", 0.3333, 0.6667, 0.4104], ["N", 0.3333, 0.1667, 0.4104], ["N", 0.5, 0.5, 0.4104], ["N", 0.6667, 0.8333, 0.4104], ["N", 0.5, 0.0, 0.4104], ["N", 0.6667, 0.3333, 0.4104], ["N", 0.8333, 0.6667, 0.4104], ["N", 0.8333, 0.1667, 0.4104], ["Ga", 0.0, 0.5, 0.3694], ["Ga", 0.1667, 0.8333, 0.3694], ["Ga", 0.0, 0.0, 0.3694], ["Ga", 0.1667, 0.3333, 0.3694], ["Ga", 0.3333, 0.6667, 0.3694], ["Ga", 0.3333, 0.1667, 0.3694], ["Ga", 0.5, 0.5, 0.3694], ["Ga", 0.6667, 0.8333, 0.3694], ["Ga", 0.5, 0.0, 0.3694], ["Ga", 0.6667, 0.3333, 0.3694], ["Ga", 0.8333, 0.6667, 0.3694], ["Ga", 0.8333, 0.1667, 0.3694], ["N", 0.1667, 0.6667, 0.3561], ["N", 0.3333, 1.0, 0.3561], ["N", 0.1667, 0.1667, 0.3561], ["N", 0.3333, 0.5, 0.3561], ["N", 0.5, 0.8333, 0.3561], ["N", 0.5, 0.3333, 0.3561], ["N", 0.6667, 0.6667, 0.3561], ["N", 0.8333, 1.0, 0.3561], ["N", 0.6667, 0.1667, 0.3561], ["N", 0.8333, 0.5, 0.3561], ["N", 0.0, 0.8333, 0.3561], ["N", 1.0, 0.3333, 0.3561], ["H", 0.3333, 1.0, 0.3347], ["H", 0.1667, 0.1667, 0.3347], ["H", 0.3333, 0.5, 0.3347], ["H", 0.5, 0.8333, 0.3347], ["H", 0.6667, 0.6667, 0.3347], ["H", 0.6667, 0.1667, 0.3347], ["H", 0.8333, 0.5, 0.3347], ["H", 0.0, 0.8333, 0.3347], ["H", 1.0, 0.3333, 0.3347], ["Ga", 0.9998, 0.501, 0.0004], ["Ga", 0.1697, 0.8352, 0.9987], ["Ga", 0.0047, 0.0038, 0.998], ["Ga", 0.1667, 0.3347, 0.0012], ["Ga", 0.3308, 0.6604, 0.9971], ["Ga", 0.3413, 0.1698, 0.0022], ["Ga", 0.4947, 0.493, 0.9997], ["Ga", 0.6663, 0.8386, 0.9993], ["Ga", 0.502, 0.9974, 0.0004], ["Ga", 0.6726, 0.3373, 0.0001], ["Ga", 0.8333, 0.6651, 0.9994], ["Ga", 0.8407, 0.1695, 0.0053], ["N", 0.1699, 0.669, 0.0121], ["N", 0.3386, 0.0014, 0.0137], ["N", 0.1727, 0.1676, 0.0133], ["N", 0.3327, 0.5002, 0.0138], ["N", 0.4952, 0.8293, 0.0127], ["N", 0.5064, 0.3339, 0.0145], ["N", 0.6634, 0.6678, 0.0111], ["N", 0.8375, 0.0004, 0.0137], ["N", 0.6685, 0.1647, 0.0125], ["N", 0.8347, 0.5021, 0.0153], ["N", 0.002, 0.8356, 0.0117], ["N", 0.0006, 0.3375, 0.0157], ["Ga", 0.1677, 0.6671, 0.0533], ["Ga", 0.3336, 0.9997, 0.0544], ["Ga", 0.1671, 0.1666, 0.0541], ["Ga", 0.3333, 0.5007, 0.0541], ["Ga", 0.4984, 0.8317, 0.0538], ["Ga", 0.5013, 0.334, 0.0547], ["Ga", 0.6662, 0.6665, 0.0532], ["Ga", 0.8342, 0.9989, 0.0546], ["Ga", 0.6659, 0.1668, 0.0545], ["Ga", 0.8338, 0.5005, 0.0547], ["Ga", 0.0004, 0.8335, 0.0532], ["Ga", 0.0009, 0.3354, 0.0556], ["N", 0.0, 0.5, 0.0677], ["N", 0.1667, 0.8333, 0.0677], ["N", 0.0, 0.0, 0.0677], ["N", 0.1667, 0.3333, 0.0677], ["N", 0.3333, 0.6667, 0.0677], ["N", 0.3333, 0.1667, 0.0677], ["N", 0.5, 0.5, 0.0677], ["N", 0.6667, 0.8333, 0.0677], ["N", 0.5, 0.0, 0.0677], ["N", 0.6667, 0.3333, 0.0677], ["N", 0.8333, 0.6667, 0.0677], ["N", 0.8333, 0.1667, 0.0677], ["Ga", 0.0, 0.5, 0.1086], ["Ga", 0.1667, 0.8333, 0.1086], ["Ga", 0.0, 0.0, 0.1086], ["Ga", 0.1667, 0.3333, 0.1086], ["Ga", 0.3333, 0.6667, 0.1086], ["Ga", 0.3333, 0.1667, 0.1086], ["Ga", 0.5, 0.5, 0.1086], ["Ga", 0.6667, 0.8333, 0.1086], ["Ga", 0.5, 0.0, 0.1086], ["Ga", 0.6667, 0.3333, 0.1086], ["Ga", 0.8333, 0.6667, 0.1086], ["Ga", 0.8333, 0.1667, 0.1086], ["N", 0.1667, 0.6667, 0.122], ["N", 0.3333, 1.0, 0.122], ["N", 0.1667, 0.1667, 0.122], ["N", 0.3333, 0.5, 0.122], ["N", 0.5, 0.8333, 0.122], ["N", 0.5, 0.3333, 0.122], ["N", 0.6667, 0.6667, 0.122], ["N", 0.8333, 1.0, 0.122], ["N", 0.6667, 0.1667, 0.122], ["N", 0.8333, 0.5, 0.122], ["N", 0.0, 0.8333, 0.122], ["N", 1.0, 0.3333, 0.122], ["Ga", 0.1667, 0.6667, 0.1629], ["Ga", 0.3333, 1.0, 0.1629], ["Ga", 0.1667, 0.1667, 0.1629], ["Ga", 0.3333, 0.5, 0.1629], ["Ga", 0.5, 0.8333, 0.1629], ["Ga", 0.5, 0.3333, 0.1629], ["Ga", 0.6667, 0.6667, 0.1629], ["Ga", 0.8333, 1.0, 0.1629], ["Ga", 0.6667, 0.1667, 0.1629], ["Ga", 0.8333, 0.5, 0.1629], ["Ga", 0.0, 0.8333, 0.1629], ["Ga", 1.0, 0.3333, 0.1629], ["N", 0.0, 0.5, 0.1763], ["N", 0.1667, 0.8333, 0.1763], ["N", 0.0, 0.0, 0.1763], ["N", 0.1667, 0.3333, 0.1763], ["N", 0.3333, 0.6667, 0.1763], ["N", 0.3333, 0.1667, 0.1763], ["N", 0.5, 0.5, 0.1763], ["N", 0.6667, 0.8333, 0.1763], ["N", 0.5, 0.0, 0.1763], ["N", 0.6667, 0.3333, 0.1763], ["N", 0.8333, 0.6667, 0.1763], ["N", 0.8333, 0.1667, 0.1763], ["Ga", 0.0, 0.5, 0.2172], ["Ga", 0.1667, 0.8333, 0.2172], ["Ga", 0.0, 0.0, 0.2172], ["Ga", 0.1667, 0.3333, 0.2172], ["Ga", 0.3333, 0.6667, 0.2172], ["Ga", 0.3333, 0.1667, 0.2172], ["Ga", 0.5, 0.5, 0.2172], ["Ga", 0.6667, 0.8333, 0.2172], ["Ga", 0.5, 0.0, 0.2172], ["Ga", 0.6667, 0.3333, 0.2172], ["Ga", 0.8333, 0.6667, 0.2172], ["Ga", 0.8333, 0.1667, 0.2172], ["N", 0.1667, 0.6667, 0.2306], ["N", 0.3333, 1.0, 0.2306], ["N", 0.1667, 0.1667, 0.2306], ["N", 0.3333, 0.5, 0.2306], ["N", 0.5, 0.8333, 0.2306], ["N", 0.5, 0.3333, 0.2306], ["N", 0.6667, 0.6667, 0.2306], ["N", 0.8333, 1.0, 0.2306], ["N", 0.6667, 0.1667, 0.2306], ["N", 0.8333, 0.5, 0.2306], ["N", 0.0, 0.8333, 0.2306], ["N", 1.0, 0.3333, 0.2306], ["H", 0.3333, 1.0, 0.2519], ["H", 0.1667, 0.1667, 0.2519], ["H", 0.3333, 0.5, 0.2519], ["H", 0.5, 0.8333, 0.2519], ["H", 0.6667, 0.6667, 0.2519], ["H", 0.6667, 0.1667, 0.2519], ["H", 0.8333, 0.5, 0.2519], ["H", 0.0, 0.8333, 0.2519], ["H", 1.0, 0.3333, 0.2519], ["Si", 0.3801, 0.296, 0.9428], ["Si", 0.9534, 0.9095, 0.8849], ["O", 0.7527, 0.8084, 0.7052], ["O", 0.3037, 0.9609, 0.6718], ["O", 0.3864, 0.7644, 0.8629], ["O", 0.4469, 0.3975, 0.813], ["O", 0.4993, 0.4664, 0.8658], ["O", 0.0908, 0.7348, 0.7597], ["O", 0.4898, 0.997, 0.9574], ["O", 0.4776, 0.3478, 0.9154], ["Si", 0.9486, 0.323, 0.7808], ["Si", 0.5914, 0.9397, 0.9399], ["O", 0.6999, 0.0588, 0.9195], ["Si", 0.3465, 0.0065, 0.9472], ["O", 0.2634, 0.5295, 0.6638], ["O", 0.346, 0.8851, 0.7216], ["Si", 0.8208, 0.6227, 0.9021], ["O", 0.6686, 0.9077, 0.9644], ["O", 0.802, 0.6313, 0.6258], ["O", 0.0069, 0.0333, 0.9607], ["O", 0.075, 0.279, 0.6832], ["Nd", 0.317, 0.4705, 0.7912], ["O", 0.1908, 0.8226, 0.882], ["O", 0.9188, 0.8274, 0.7462], ["O", 0.01, 0.4571, 0.757], ["O", 0.6543, 0.3106, 0.6275], ["O", 0.0725, 0.5154, 0.6971], ["Si", 0.6159, 0.1768, 0.6471], ["O", 0.3051, 0.095, 0.72], ["O", 0.6693, 0.6064, 0.9059], ["O", 0.2226, 0.226, 0.932], ["Si", 0.4075, 0.6644, 0.6534], ["O", 0.41, 0.3564, 0.6879], ["O", 0.5452, 0.5676, 0.7212], ["O", 0.1154, 0.5977, 0.8543], ["O", 0.5727, 0.2106, 0.6778], ["O", 0.8419, 0.5065, 0.918], ["Si", 0.3604, 0.6469, 0.9264], ["O", 0.0499, 0.8123, 0.6466], ["O", 0.3415, 0.0282, 0.9146], ["O", 0.4121, 0.6816, 0.8126], ["Si", 0.0973, 0.9778, 0.6401], ["O", 0.7049, 0.6039, 0.828], ["O", 0.8066, 0.1915, 0.7659], ["O", 0.2714, 0.8252, 0.8227], ["O", 0.9152, 0.1813, 0.6194], ["Si", 0.2365, 0.7058, 0.8778], ["O", 0.8055, 0.3488, 0.7039], ["O", 0.4879, 0.0406, 0.6305], ["Si", 0.1238, 0.6812, 0.8248], ["O", 0.8711, 0.0303, 0.6678], ["O", 0.8857, 0.3518, 0.8088], ["O", 0.2378, 0.0532, 0.621], ["Si", 0.8069, 0.0569, 0.6399], ["O", 0.0931, 0.3043, 0.9668], ["O", 0.2145, 0.8804, 0.9616], ["O", 0.3755, 0.3313, 0.745], ["O", 0.463, 0.4324, 0.624], ["Si", 0.5665, 0.4494, 0.8364], ["Si", 0.922, 0.5068, 0.6987], ["Nd", 0.4556, 0.1161, 0.819], ["O", 0.538, 0.6662, 0.6715], ["O", 0.9792, 0.6853, 0.8226], ["Nd", 0.592, 0.4586, 0.6583], ["O", 0.8527, 0.9723, 0.8906], ["O", 0.3487, 0.0798, 0.8598], ["O", 0.4249, 0.4148, 0.9657], ["Si", 0.8603, 0.914, 0.7289], ["O", 0.9274, 0.7856, 0.9068], ["O", 0.8797, 0.5592, 0.6701], ["Si", 0.1678, 0.4434, 0.6902], ["O", 0.1214, 0.0678, 0.6685], ["O", 0.0065, 0.569, 0.6231], ["O", 0.9759, 0.4993, 0.9631], ["O", 0.9748, 0.191, 0.921], ["O", 0.5381, 0.9683, 0.8247], ["O", 0.4114, 0.8082, 0.6623], ["Si", 0.128, 0.6134, 0.766], ["Si", 0.5858, 0.7102, 0.7045], ["O", 0.293, 0.6769, 0.7556], ["O", 0.3795, 0.1611, 0.9612], ["Si", 0.8416, 0.1078, 0.9007], ["Si", 0.6977, 0.0504, 0.7499], ["Si", 0.9424, 0.647, 0.6408], ["O", 0.501, 0.7751, 0.7189], ["O", 0.728, 0.1342, 0.6544], ["Si", 0.2533, 0.9917, 0.8847], ["O", 0.9882, 0.0526, 0.7153], ["O", 0.1337, 0.5912, 0.7993], ["Si", 0.2656, 0.9504, 0.705], ["O", 0.4089, 0.5437, 0.9122], ["O", 0.4839, 0.8086, 0.9216], ["Si", 0.0025, 0.7533, 0.7346], ["O", 0.1192, 0.0164, 0.8872], ["O", 0.27, 0.4597, 0.7164], ["O", 0.1003, 0.8425, 0.7087], ["O", 0.842, 0.2027, 0.8759], ["Si", 0.4194, 0.8105, 0.8294], ["O", 0.4221, 0.6595, 0.6204], ["O", 0.8436, 0.5866, 0.8693], ["O", 0.7711, 0.9554, 0.7489], ["Si", 0.4074, 0.1986, 0.7447], ["Si", 0.3556, 0.9003, 0.6465], ["Si", 0.8352, 0.4937, 0.9522], ["Si", 0.8576, 0.6855, 0.842], ["Si", 0.0707, 0.1839, 0.9452], ["O", 0.3909, 0.1319, 0.7744], ["Si", 0.0183, 0.1125, 0.6836], ["O", 0.9025, 0.5983, 0.7227], ["O", 0.6891, 0.9198, 0.6238], ["O", 0.23, 0.6283, 0.9068], ["Si", 0.4189, 0.8208, 0.7404], ["O", 0.0868, 0.312, 0.7864], ["O", 0.2682, 0.8159, 0.6196], ["Nd", 0.8454, 0.3721, 0.8524], ["O", 0.3301, 0.6303, 0.9594], ["O", 0.5368, 0.9397, 0.7611], ["O", 0.9097, 0.8398, 0.8535], ["O", 0.6646, 0.0928, 0.7189], ["Si", 0.6493, 0.2243, 0.7088], ["O", 0.6968, 0.3503, 0.9624], ["O", 0.9694, 0.9699, 0.6225], ["O", 0.5665, 0.2621, 0.7315], ["Si", 0.3962, 0.4207, 0.7163], ["O", 0.6231, 0.3381, 0.8393], ["O", 0.8243, 0.6292, 0.9624], ["Si", 0.5096, 0.4911, 0.899]]}, "definitions": "The barrier for holes is the channel's valence edge less the insulator's, and that for electrons is the insulator's conduction edge less the channel's. By our own rule, the glass's valence edge passes over one filled level for every 20 anions, which in oxides usually puts it 0.2 to 0.7 eV under the highest, and with nitrogen can put it further. Its conduction edge passes over up to as many empty levels that are spread over fewer than ten atoms.", "run_times": ["r²SCAN and HSE06 on the channel's crystal in our DFT code (4 atoms): 11 s on 16 vCPUs (Intel Xeon).", "melt, quench and vibrations of the glass with PET-MAD, 6 runs (115 atoms): 2,037 to 2,309 s each on 4 vCPUs (AMD EPYC).", "r²SCAN relaxation of the glass in our DFT code, 6 runs (115 atoms): 289 to 580 s each on 16 vCPUs (Intel Xeon).", "levels of the glass in our DFT code, once with HSE06 and twice with dielectric-dependent PBE0, 6 runs (115 atoms): 316 to 948 s each on 16 vCPUs (Intel Xeon).", "melt and quench of the insulator on the channel with PET-MAD, 10 runs (295 atoms): 845 to 1,666 s each on 16 vCPUs (AMD EPYC, Intel Xeon).", "r²SCAN relaxation of the stack in our DFT code, 10 runs (385 atoms): 523 to 1,460 s each on 16 vCPUs (Intel Xeon)."]}